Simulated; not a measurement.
{"formula": "K2NpW3O12", "space_group": "R-3m", "property": "band gap", "method": {"name": "HSE06, without phonons or spin–orbit coupling", "program": "dft", "known_error": "We have no test on such magnets, and in our tests on four magnetic dioxides of actinides HSE06 missed the measured gap by 0.3 eV on average."}, "notes": ["Whether the gap is direct is judged in the zone of the magnetic cell, which is twice as large as the crystal's primitive cell and folds its bands.", "Spin–orbit coupling, which is left out, splits a partly filled f shell, and may change this gap markedly.", "The remaining notes are on the crystal's structure and ground state.", "A partly filled 5f shell has several states in r²SCAN, and a calculation can end in one that is up to 0.1 eV per atom above the lowest, with another gap and another ranking of the magnetic orders.", "The ground state's moments on neptunium are the spins alone, without the orbital moments that spin–orbit coupling brings. The real moments on neptunium, and their order, may be quite different, or they may vanish.", "r²SCAN puts the filled 5f levels of neptunium too high and the empty ones too low, so the real gap may be much wider than r²SCAN's, as it was by 1.5 to 2 eV in our tests of three dioxides.", "r²SCAN can choose the wrong magnetic order, or give one to a crystal that really has none."], "caution": "Some of these results are doubtful; see the notes after them.", "structure": {"cell": {"a": 7.379, "c": 18.753}, "sites": [["K", "6c", 0, 0, 0.3376], ["Np", "3a", 0, 0, 0], ["W", "9d", 0.5, 0, 0.5], ["O", "18h", 0.1203, 0.8797, 0.179], ["O", "18h", 0.1428, 0.8572, 0.9329]], "relaxed_in": "r²SCAN", "starting_structure": "a calculated one from the Alexandria database"}, "values": {"band_gap_eV": 2.36, "gap_type": "indirect", "least_direct_gap_eV": 2.46, "band_gap_with_spin_orbit_eV": null}, "ground_state": {"method": "r²SCAN", "program": "dft", "energy_above_hull_meV_per_atom": 75, "band_gap_eV": 0.71, "band_gap_with_spin_orbit_eV": 0.66, "magnetic_order": "antiferromagnetic"}, "notes_on_the_results": {"notes": ["HSE06's state is the lower of two that were found with the d or f orbitals filled differently, by 7 meV per atom.", "HSE06 with spin–orbit coupling isn't set up here for magnets. The change that the coupling makes in r²SCAN would leave a gap of 2.31 eV, but what it does to this partly filled shell there needn't hold in HSE06."]}, "run_times": {"this_property": ["HSE06 single point with band energies, with its SCF unconverged (36 atoms, 18 k-points, bands at 8 k-points, spin-polarised): 3.1 min on 32 vCPUs (Intel Xeon).", "HSE06 single point with band energies, 2 runs (36 atoms, 18 k-points, bands at 8 k-points, spin-polarised): 5.9 to 15 min each on 32 vCPUs.", "PBEsol+U single point, 6 runs (36 atoms, 4 k-points, spin-polarised): 51 s to 11 min each on 4 vCPUs (Intel Xeon), summing to 34 min.", "PBEsol+U single point (36 atoms, 4 k-points, spin-polarised): 2.0 min on 16 vCPUs (Intel Xeon).", "PBEsol+U search for the lowest filling of the orbitals (36 atoms, 4 k-points, spin-polarised, light settings): 7.2 min on 4 vCPUs (Intel Xeon).", "Together these used 16 vCPU-hours."]}}